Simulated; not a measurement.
{"formula": "Sr2Pt4Ga3As", "space_group": "P-4m2", "property": "Bader charges", "method": {"name": "r²SCAN, with Bader's analysis of the density", "program": "our DFT code", "known_error": "In our tests on over 100 crystals, our DFT code's and VASP's mean charges of an element differed by 0.01 e in the median, and by about 0.3 e at most, in perchlorates, where our DFT code's match a calculation with all the electrons."}, "notes": ["Sites are numbered by element in the order of the structure's list, and are given only where an element's atoms differ by 0.05 e or more.", "A Bader charge is not an oxidation state: in a salt it's usually smaller, and in an alloy it also counts how the atoms share the space.", "Our own script averages the atoms' charges, and gives any maximum of the density on a bond between two like atoms of a non-metal or metalloid to those atoms.", "Electrons between the atoms, as in an electride, count as an atom's unless the density has a maximum there.", "The values leave out spin–orbit coupling."], "values": {"mean_charges_e": {"Sr": 1.44, "Pt": -1.09, "Ga": 0.53, "As": -0.11}, "charges_of_unlike_sites_e": {"Pt1": -1.0, "Pt2": -1.0, "Pt3": -1.18}, "mean_basin_volumes_Å3": {"Sr": 17.8, "Pt": 25.0, "Ga": 14.6, "As": 18.8}}, "structure": {"cell": {"a": 4.471, "c": 9.909}, "sites": [["Sr", "2g", 0, 0.5, 0.2504], ["Pt", "1a", 0, 0, 0], ["Pt", "1b", 0.5, 0.5, 0], ["Pt", "2g", 0, 0.5, 0.6223], ["Ga", "1c", 0.5, 0.5, 0.5], ["Ga", "2g", 0, 0.5, 0.8774], ["As", "1d", 0, 0, 0.5]], "relaxed_in": "r²SCAN", "starting_structure": "a calculated one from the Alexandria database"}, "ground_state": {"method": "r²SCAN", "program": "our DFT code", "energy_above_hull_meV_per_atom": 57, "magnetic_order": "none"}, "run_times": {"this_property": ["Our DFT code, r²SCAN single point with Bader charges (10 atoms, 432 k-points): 48 s on 4 vCPUs (AMD EPYC)."]}}